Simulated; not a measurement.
{"formula": "Sr2MgBiSb", "space_group": "Cmc2_1", "property": "Bader charges", "method": {"name": "r²SCAN+rVV10, with Bader's analysis of the density", "program": "our DFT code", "known_error": "In our tests on over 100 crystals, our DFT code's and VASP's mean charges of an element differed by 0.01 e in the median, and by about 0.3 e at most, in perchlorates, where our DFT code's match a calculation with all the electrons."}, "notes": ["Sites are numbered by element in the order of the structure's list, and are given only where an element's atoms differ by 0.05 e or more.", "A Bader charge is not an oxidation state: in a salt it's usually smaller, and in an alloy it also counts how the atoms share the space.", "Our own script averages the atoms' charges, and gives any maximum of the density on a bond between two like atoms of a non-metal or metalloid to those atoms.", "The values leave out spin–orbit coupling.", "The remaining notes are on the crystal's structure and ground state.", "Without spin–orbit coupling, the gap in r²SCAN+rVV10 of a compound of Pb, Bi or Po can be far wider than the real one, as it is in PbTe and Bi₂Te₃.", "With spin–orbit coupling a gap in r²SCAN+rVV10 is usually too narrow, so it needn't be nearer the real one than the gap without."], "values": {"mean_charges_e": {"Sr": 1.39, "Mg": 1.48, "Bi": -2.12, "Sb": -2.15}, "charges_of_unlike_sites_e": {"Sr1": 1.36, "Sr2": 1.43}, "mean_basin_volumes_Å3": {"Sr": 22.0, "Mg": 8.5, "Bi": 64.1, "Sb": 54.9}}, "structure": {"cell": {"a": 4.822, "b": 18.128, "c": 7.845}, "sites": [["Sr", "4a", 0, 0.0262, 0], ["Sr", "4a", 0, 0.1993, 0.3149], ["Mg", "4a", 0, 0.4051, 0.1557], ["Bi", "4a", 0, 0.173, 0.7501], ["Sb", "4a", 0, 0.4371, 0.7875]], "relaxed_in": "r²SCAN+rVV10", "starting_structure": "a calculated one from the Open Quantum Materials Database"}, "ground_state": {"method": "r²SCAN+rVV10", "program": "our DFT code", "energy_above_hull_meV_per_atom": 0, "magnetic_order": "none"}, "run_times": {"this_property": ["Our DFT code, r²SCAN+rVV10 single point with Bader charges (10 atoms, 144 k-points): 54 s on 4 vCPUs (AMD EPYC)."]}}